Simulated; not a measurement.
{"formula": "Sr7Au5", "space_group": "C2/m", "property": "Mössbauer parameters", "of": {"nucleus": "197Au"}, "method": {"name": "r²SCAN", "program": "dft", "known_error": "Those of linear gold(I) were 11 to 38% too small, and those of square-planar gold(III) up to 1.9 mm/s off, most of all where the measured one is near zero."}, "notes": ["Spin–orbit coupling is left out, which can move the gradients at and beside Au. In our tests it moved some heavy elements' by next to nothing, and Bi's in Bi₂Se₃ by over half.", "Where the asymmetry is near 1, the signs and Vzz's axis say little.", "The line was fitted to shifts from −1.47 to +2.45 mm/s, so one outside that range may be further off."], "caution": "Some of these results are doubtful; see the notes after them.", "structure": {"cell": {"a": 14.814, "b": 4.352, "c": 13.48, "beta": 104.89}, "sites": [["Sr", "2a", 0, 0, 0], ["Sr", "4i", 0.1559, 0, 0.5488], ["Sr", "4i", 0.2425, 0, 0.8563], ["Sr", "4i", 0.4612, 0, 0.7161], ["Au", "2d", 0, 0.5, 0.5], ["Au", "4i", 0.2013, 0, 0.3112], ["Au", "4i", 0.3829, 0, 0.0769]], "relaxed_in": "r²SCAN", "starting_structure": "a calculated one from the Alexandria database"}, "values": {"sites": {"Au1": {"isomer_shift_mm_per_s": null, "quadrupole_splitting_mm_per_s": 0.69, "Vzz_1e21_V_per_m2": 6.34, "asymmetry": 0.4, "Vzz_axis": "at 75° to its shortest bond (to Sr)"}, "Au2": {"isomer_shift_mm_per_s": null, "quadrupole_splitting_mm_per_s": -1.04, "Vzz_1e21_V_per_m2": -9.79, "asymmetry": 0.04, "Vzz_axis": "at 90° to its shortest bond (to Sr)"}, "Au3": {"isomer_shift_mm_per_s": null, "quadrupole_splitting_mm_per_s": -0.56, "Vzz_1e21_V_per_m2": -4.64, "asymmetry": 0.92, "Vzz_axis": "towards a neighbouring Sr"}}}, "ground_state": {"method": "r²SCAN", "program": "dft", "energy_above_hull_meV_per_atom": 40, "magnetic_order": "none"}, "notes_on_the_results": {"notes": ["The parameters are for atoms at rest. Velocities are for the γ ray of 77.3 keV. The splitting has the sign of eQVzz, for the ground level's tabulated quadrupole moment Q of +547 mb (Stone, IAEA, INDC(NDS)-0833, 2021). A site's number counts its element's sites in the structure's order.", "At Au1 the isomer shift comes out as +8.80 mm/s.", "At Au1, a coarser mesh of k-points changes the quadrupole splitting by 0.05 mm/s.", "At Au2 the isomer shift comes out as +7.24 mm/s.", "At Au3 the isomer shift comes out as +8.67 mm/s.", "At Au3, a coarser mesh of k-points changes the quadrupole splitting by 0.04 mm/s.", "By Löwdin's projections in the DFT code, Au1's d orbitals hold 9.70 electrons, and dxy + dx²−y² − (dxz + dyz)/2 − dz² is −0.01, with z along the axis of Vzz; Au2's d orbitals hold 9.72 electrons, and dxy + dx²−y² − (dxz + dyz)/2 − dz² is 0.00, with z along the axis of Vzz; Au3's d orbitals hold 9.70 electrons, and dxy + dx²−y² − (dxz + dyz)/2 − dz² is +0.01, with z along the axis of Vzz. These counts move charge from anions to cations, so they compare only between sites with like neighbours, and to about 0.03 electron. A positive imbalance makes Vzz more positive, but uneven p orbitals, which aren't counted, often outweigh it.", "The isomer shift is against a source in Pt, from the density at the nucleus by a straight line that is fitted to the measured shifts of 12 sites. It misses those by nearly a fifth of their range, so the shift isn't given as a value.", "The remaining notes are on the crystal's structure and ground state.", "Spin–orbit coupling takes the ground state's density of states at the Fermi level from 0.51 to 0.39 per eV per atom."]}, "run_times": {"this_property": ["r²SCAN single point with electric field gradients (12 atoms, 540 k-points): 63 s on 16 vCPUs (Intel Xeon).", "r²SCAN single point with electric field gradients on a coarser k-mesh as a check (12 atoms, 225 k-points): 69 s on 4 vCPUs (Intel Xeon).", "r²SCAN single point (12 atoms, 225 k-points): 41 s on 16 vCPUs (Intel Xeon).", "Together these used 32 vCPU-minutes."]}}